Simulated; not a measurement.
{"formula": "SrCu9Al4", "space_group": "I4/mcm", "property": "orbital make-up of the electronic states", "method": {"name": "r²SCAN, with Löwdin's projections of the states", "program": "our DFT code", "known_error": "In our tests on 61 crystals, our DFT code and VASP agreed within 0.05 eV on a centre and 1 point on a share nine times in ten, but another choice of orbitals often changes a share by 10 to 60% of itself, and typically moves a centre by 0.1 eV, or by 0.3 for an early metal's d and 0.7 for a metal's p."}, "notes": ["Our DFT code projects the states on free atoms' orbitals, made orthogonal by Löwdin's method, and our own script averages over energy, so counts and shares are approximate.", "A shell's centre is the mean energy of the middle 80% of its filled states, over all its element's atoms, and its marks are the means around their 10% and 90% points. Its count includes its share of the bonds, so a formally empty shell has one too.", "Energies are from the Fermi level, and states are counted down to −12 eV, or −17 for Al 3p. A shell may have gaps between its marks, so its centre is a mean and needn't be a level. Weight in a distant band can pull a mark far out, and the centre too.", "Densities of states are of both spins, and are converged to about 5%, except beside narrow peaks and in dips. Those at the Fermi level are averaged over about 0.1 eV, so beside a steep edge they take in its tail.", "The rest of the states lies in shells that aren't named, such as most elements' outer s, or in no orbital, as between the atoms. Most metals' empty p shells aren't projected on, so their neighbours' counts and shares take in part of that weight.", "The empty d shell of Sr is projected on for the shares, and not for the counts.", "The d shell of Sr is wide enough to take in part of the neighbours' states, so its weight at the Fermi level can be too high."], "structure": {"cell": {"a": 8.305, "c": 11.7}, "sites": [["Sr", "4a", 0, 0, 0.25], ["Cu", "4d", 0, 0.5, 0], ["Cu", "16k", 0.0603, 0.2054, 0], ["Cu", "16l", 0.1138, 0.6138, 0.3217], ["Al", "16l", 0.1814, 0.6814, 0.1195]], "relaxed_in": "r²SCAN", "starting_structure": "a calculated one from the Alexandria database"}, "values": {"filled_shells": {"Cu 3d": {"electrons_per_atom": 9.7, "centre_eV": -3.29, "lower_mark_eV": -4.5, "upper_mark_eV": -2.2}, "Al 3p": {"electrons_per_atom": 2.8, "centre_eV": -3.24, "lower_mark_eV": -6.9, "upper_mark_eV": -0.4}}, "states_at_the_fermi_level_per_eV_per_atom": 0.41, "mean_states_per_eV_per_atom_in_ranges_from_the_fermi_level": {"−1.5 to 0 eV": 0.42, "−0.3 to 0 eV": 0.45, "0 to 0.3 eV": 0.39, "0 to 1.5 eV": 0.23}, "shares_at_the_fermi_level_percent": {"Al 3p": 46, "Cu 3d": 19, "Sr 4d": 10, "the rest": 24}, "states_at_the_fermi_level_per_eV_per_atom_of_its_element": {"Sr 4d": 0.61, "Cu 3d": 0.12, "Al 3p": 0.67}}, "ground_state": {"method": "r²SCAN", "program": "our DFT code", "energy_above_hull_meV_per_atom": 0, "magnetic_order": "none"}, "notes_on_the_results": {"notes": ["Within 1.5 eV of the Fermi level the density of states, per eV and atom and averaged over about 0.1 eV, is highest (0.47) at −0.50 eV. Within 1.5 eV of the Fermi level it is lowest (0.082) at +1.30 eV."]}, "run_times": {"this_property": ["Our DFT code, r²SCAN single point with density of states, 2 runs (28 atoms, 6×6×6 k-mesh, 11×11×11 k-mesh for the density of states): 2.2 to 2.4 min each on 16 vCPUs (Intel Xeon).", "Of these, the runs added for the analysis of the shells (methods run: r²SCAN) used 35 vCPU-minutes.", "Of these, the runs added for the analysis of the Fermi level (methods run: r²SCAN) used 39 vCPU-minutes.", "A calculation may also rest on runs that weren't added for it."]}}